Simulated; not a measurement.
{"series": "Loss of CO from M(CO)3(NO) as a neutral molecule, in the gas", "what_changes": "the central atom, M", "about": "These values are gathered from the members' own records, and the series may have further members that aren't given here. A pair of members is compared in the methods that have both. The methods disagree on it if two put it in opposite orders, each by more than any stated margin, and it's otherwise too close to tell if one is within that margin. Signs are counted likewise. A percentage is null where the mean size is within the margin. Agreement between methods doesn't show that they're right.", "quantities": [{"quantity": "the reaction's enthalpy at 298 K, in kJ/mol", "methods_and_checks": ["Single points, in Gaussian bases, on PBE0-D3(BJ) structures, with shared vibrational and spin–orbit terms. CCSD(T) is in a triple-zeta basis, with MP2's correction to quadruple zeta. A member may never have been made. The check that follows covers only the members that are marked as within it. On 25 measured binding enthalpies of neutral ligands (mostly CO on transition metals, and amines and ethers on group 13), ωB97M-V is off by a mean of 13 kJ/mol (12%), and misses the marks that were set beforehand."], "members": [{"member": "Co(CO)3(NO)", "note": "It's within the check. Without the double hybrid the functionals' values of the reaction energy still span 73 kJ/mol, and no CCSD(T) decides between them. In ωB97M-V, Co(CO)3(NO) is a mixture of spins (⟨S²⟩ is 0.51, against 0.00 for a pure singlet), and its energy isn't corrected for that. The DFT code warned of Co(CO)3(NO) in r²SCAN-D4 (changed spin), so that method's value is less sure. In ωB97M-V, Co(CO)2(NO) is a mixture of spins (⟨S²⟩ is 1.05, against 0.00 for a pure singlet), and its energy isn't corrected for that. The DFT code warned of Co(CO)2(NO) in r²SCAN-D4 (changed spin), so that method's value is less sure. Its own record has more doubts.", "ωB97M-V": 116.7, "PBE0-D3(BJ)": 143.3, "r²SCAN-D4": 189.6, "ωB97M(2)": 267.0}, {"member": "Rh(CO)3(NO)", "note": "CCSD(T) is unsure for Rh(CO)2(NO), whose T1 diagnostic is 0.043.", "ωB97M-V": 80.5, "PBE0-D3(BJ)": 100.2, "r²SCAN-D4": 113.3, "ωB97M(2)": 107.2, "CCSD(T)": 94.9}, {"member": "Ir(CO)3(NO)", "ωB97M-V": 110.9, "PBE0-D3(BJ)": 135.8, "r²SCAN-D4": 147.3, "ωB97M(2)": 132.9, "CCSD(T)": 113.2}], "agreement": {"margin": 4.0, "all methods": {"on_each_member's_sign": {"agree": 3, "disagree": 0}, "on_each_pair's_order": {"agree": 3, "disagree": 0}}, "PBE0-D3(BJ) against ωB97M-V": {"on_each_member's_sign": {"agree": 3, "disagree": 0}, "on_each_pair's_order": {"agree": 3, "disagree": 0}, "mean_difference": 23.7, "mean_absolute_difference_as_percent_of_the_mean_size": 23.1, "mean_absolute_difference_in_changes_between_members_as_percent_of_their_mean_size": 19.1}, "r²SCAN-D4 against ωB97M-V": {"on_each_member's_sign": {"agree": 3, "disagree": 0}, "on_each_pair's_order": {"agree": 3, "disagree": 0}, "mean_difference": 47.4, "mean_absolute_difference_as_percent_of_the_mean_size": 46.1, "mean_absolute_difference_in_changes_between_members_as_percent_of_their_mean_size": 110.8}, "ωB97M(2) against ωB97M-V": {"on_each_member's_sign": {"agree": 3, "disagree": 0}, "on_each_pair's_order": {"agree": 3, "disagree": 0}, "mean_difference": 66.3, "mean_absolute_difference_as_percent_of_the_mean_size": 64.6, "mean_absolute_difference_in_changes_between_members_as_percent_of_their_mean_size": 354.4}, "CCSD(T) against ωB97M-V": {"on_each_member's_sign": {"agree": 2, "disagree": 0}, "on_each_pair's_order": {"agree": 1, "disagree": 0}, "mean_difference": 8.35, "mean_absolute_difference_as_percent_of_the_mean_size": 8.7, "mean_absolute_difference_in_changes_between_members_as_percent_of_their_mean_size": 39.8}}}, {"quantity": "the length of the bond that breaks, in Å", "methods_and_checks": ["Relaxed in PBE0-D3(BJ), in the DFT code. On 33 measured gas-phase bond lengths, PBE0-D3(BJ) is off by a mean of 0.009 Å (0.5%), and passes the marks that were set beforehand."], "members": [{"member": "Co(CO)3(NO)", "PBE0-D3(BJ)": 1.803}, {"member": "Rh(CO)3(NO)", "PBE0-D3(BJ)": 1.951}, {"member": "Ir(CO)3(NO)", "PBE0-D3(BJ)": 1.926}]}]}